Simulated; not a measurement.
{"series": "Core levels after adsorption of SF6 on bare oxides", "what_changes": "the oxide", "about": "These values are gathered from the members' own records, and the series may have further members that aren't given here. A pair of members is compared in the methods that have both. The methods disagree on it if two put it in opposite orders, each by more than any stated margin, and it's otherwise too close to tell if one is within that margin. Signs are counted likewise. A percentage is null where the mean size is within the margin. Agreement between methods doesn't show that they're right.", "quantities": [{"quantity": "F 1s binding energy from the clean face's vacuum level, in eV", "methods_and_checks": ["Plane-wave PAW DFT in VASP 6.6.1, as the difference of total energies with and without a core hole, corrected on a surface for the hole's periodic images. Each functional takes the same structure, which r²SCAN+rVV10 in our DFT code relaxed, mostly from a learned potential's proposal. Each element's binding energies are tied to one measured line, so the functionals' agreement on their size shows little, and it's their changes between members that test them. The runs have a frozen core, and on our test molecules r²SCAN's 2p shifts of Al, Si, P and S were on average 6 to 7% larger than all-electron PySCF's, by up to 0.6 eV, and some metals' were off by as large a share or more. A small shift whose initial- and final-state parts nearly cancel can be off by a larger one. A member with unlike atoms of an element gives the sort that its note names. Unless the quantity names an element, that atom can be of another element from one member to the next, as the one that binds comes first. Outside metals each face has its own zero, its vacuum level, so a change of binding energy between faces includes that of their potentials, and spectra wouldn't show it as it stands. Members can differ in their site and coverage, and their own records have the known errors."], "members": [{"member": "bare α-Al₂O₃(0001)", "note": "1s of F in SF6, bonded to S, and to Al of the surface; its own record has a doubt; its sort is unchecked against measurements. Its energy was slow to settle, probably as electrons drifted into a level that the hole pulls down, so every functional's value may include some or all of that transfer. Its values, but for PBEsol's, are from a second start, which stops sooner, with less transfer of electrons, and where a transfer is real the first may be the better.", "HSE06": 694.48, "PBEsol": 694.29}, {"member": "bare monoclinic ZrO₂(-111)", "note": "1s of F in SF6, bonded to S, and to Zr of the surface; its own record has a doubt; its sort is unchecked against measurements. Its energy was slow to settle, probably as electrons drifted into a level that the hole pulls down, so every functional's value may include some or all of that transfer.", "HSE06": 694.16, "PBEsol": 693.89}, {"member": "bare monoclinic HfO₂(-111)", "note": "1s of F in SF6, bonded to S, and to Hf of the surface; its own record has a doubt; its sort is unchecked against measurements. Its energy was slow to settle, probably as electrons drifted into a level that the hole pulls down, so every functional's value may include some or all of that transfer.", "HSE06": 694.21, "PBEsol": 693.97}]}, {"quantity": "shift from free SF6's F bonded to S, in eV", "methods_and_checks": ["Plane-wave PAW DFT in VASP 6.6.1, as the difference of total energies with and without a core hole, corrected on a surface for the hole's periodic images. Each functional takes the same structure, which r²SCAN+rVV10 in our DFT code relaxed, mostly from a learned potential's proposal. Each element's binding energies are tied to one measured line, so the functionals' agreement on their size shows little, and it's their changes between members that test them. The runs have a frozen core, and on our test molecules r²SCAN's 2p shifts of Al, Si, P and S were on average 6 to 7% larger than all-electron PySCF's, by up to 0.6 eV, and some metals' were off by as large a share or more. A small shift whose initial- and final-state parts nearly cancel can be off by a larger one. A member with unlike atoms of an element gives the sort that its note names. Unless the quantity names an element, that atom can be of another element from one member to the next, as the one that binds comes first. Outside metals each face has its own zero, its vacuum level, so a change of binding energy between faces includes that of their potentials, and spectra wouldn't show it as it stands. Members can differ in their site and coverage, and their own records have the known errors."], "members": [{"member": "bare α-Al₂O₃(0001)", "note": "1s of F in SF6, bonded to S, and to Al of the surface; counted from free SF6's F bonded to S; its own record has a doubt; its sort is unchecked against measurements. Its energy was slow to settle, probably as electrons drifted into a level that the hole pulls down, so every functional's value may include some or all of that transfer. Its values, but for PBEsol's, are from a second start, which stops sooner, with less transfer of electrons, and where a transfer is real the first may be the better.", "HSE06": -0.41, "PBEsol": -0.51}, {"member": "bare monoclinic ZrO₂(-111)", "note": "1s of F in SF6, bonded to S, and to Zr of the surface; counted from free SF6's F bonded to S; its own record has a doubt; its sort is unchecked against measurements. Its energy was slow to settle, probably as electrons drifted into a level that the hole pulls down, so every functional's value may include some or all of that transfer.", "PBEsol": -0.9}, {"member": "bare monoclinic HfO₂(-111)", "note": "1s of F in SF6, bonded to S, and to Hf of the surface; counted from free SF6's F bonded to S; its own record has a doubt; its sort is unchecked against measurements. Its energy was slow to settle, probably as electrons drifted into a level that the hole pulls down, so every functional's value may include some or all of that transfer.", "HSE06": -0.68, "PBEsol": -0.83}]}, {"quantity": "shift from the substrate's own line, of a surface atom that the species has changed, in eV", "methods_and_checks": ["Plane-wave PAW DFT in VASP 6.6.1, as the difference of total energies with and without a core hole, corrected on a surface for the hole's periodic images. Each functional takes the same structure, which r²SCAN+rVV10 in our DFT code relaxed, mostly from a learned potential's proposal. Each element's binding energies are tied to one measured line, so the functionals' agreement on their size shows little, and it's their changes between members that test them. The runs have a frozen core, and on our test molecules r²SCAN's 2p shifts of Al, Si, P and S were on average 6 to 7% larger than all-electron PySCF's, by up to 0.6 eV, and some metals' were off by as large a share or more. A small shift whose initial- and final-state parts nearly cancel can be off by a larger one. A member with unlike atoms of an element gives the sort that its note names. Unless the quantity names an element, that atom can be of another element from one member to the next, as the one that binds comes first. Outside metals each face has its own zero, its vacuum level, so a change of binding energy between faces includes that of their potentials, and spectra wouldn't show it as it stands. Members can differ in their site and coverage, and their own records have the known errors."], "members": [{"member": "bare α-Al₂O₃(0001)", "note": "2p3/2 of surface Al bonded to 3 O, and to F of the species; its sort is unchecked against measurements", "HSE06": 0.44, "PBEsol": 0.44}, {"member": "bare monoclinic ZrO₂(-111)", "note": "3d5/2 of surface Zr bonded to 6 O, and to F of the species; its sort is unchecked against measurements", "r²SCAN": 0.19, "HSE06": 0.21, "PBEsol": 0.17}, {"member": "bare monoclinic HfO₂(-111)", "note": "4f7/2 of surface Hf bonded to 6 O, and to F of the species; its sort is unchecked against measurements", "r²SCAN": 0.28, "HSE06": 0.32, "PBEsol": 0.28}]}]}